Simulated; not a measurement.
{"formula": "Tl2PbSnCl6", "space_group": "P2_1/c", "property": "relaxed structure and formation energy", "method": {"name": "r²SCAN+rVV10", "program": "dft"}, "notes": ["A learned potential took the relaxation's first steps, and DFT finished it. No distortion of lower symmetry was looked for, except any that an order of spins or orbitals brings, so the crystal may be unstable against one.", "The values with spin–orbit coupling rest on a further run, with no atom moved. All the others leave it out. In our tests on four compounds of Pb, formation energies lay 0.12 eV per atom below measured enthalpies on average without the coupling, and 0.03 below with it.", "The hull is built from a list of measured and predicted phases of these elements, in the same method. Most of those were relaxed by a learned potential and then loosely by DFT, which in a few left the potential's cell as it was.", "Without spin–orbit coupling, which lowers free atoms of Tl, Pb, Bi and Po, the cohesive energy is too high.", "A label such as Cl1 counts that element's sites, in the structure's order.", "The formation energy is relative to hcp Tl, fcc Pb, grey Sn and Cl₂ molecules.", "Our list of phases has no other structure of this formula, so none was compared.", "Without spin–orbit coupling, the gap in r²SCAN+rVV10 of a halide of Tl or Pb is typically about 10% too narrow.", "With spin–orbit coupling a gap in r²SCAN+rVV10 is usually too narrow, so it needn't be nearer the real one than the gap without."], "structure": {"cell": {"a": 6.974, "b": 8.054, "c": 12.811, "beta": 122.91}, "sites": [["Tl", "4e", 0.2933, 0.0926, 0.7504], ["Pb", "2a", 0, 0, 0], ["Sn", "2d", 0.5, 0, 0.5], ["Cl", "4e", 0.13, 0.0348, 0.2528], ["Cl", "4e", 0.219, 0.6812, 0.0549], ["Cl", "4e", 0.3972, 0.1866, 0.056]], "relaxed_in": "r²SCAN+rVV10", "before_relaxation": {"source": "a calculated one from the Alexandria database", "space_group": "P2_1/c", "cell": {"a": 7.491, "b": 7.998, "c": 13.233, "beta": 124.32}, "sites": [["Tl", "4e", 0.2765, 0.0714, 0.751], ["Pb", "2a", 0, 0, 0], ["Sn", "2d", 0.5, 0, 0.5], ["Cl", "4e", 0.137, 0.0378, 0.2528], ["Cl", "4e", 0.2494, 0.6938, 0.0577], ["Cl", "4e", 0.3719, 0.1985, 0.0577]]}}, "values": {"formation_energy_eV_per_atom": -1.265, "energy_above_hull_meV_per_atom": 42, "cohesive_energy_eV_per_atom": 3.18, "band_gap_eV": 2.37, "gap_is_direct": true, "least_direct_gap_eV": 2.37, "density_g_per_cm3": 5.21, "volume_Å3_per_atom": 30.21, "magnetic_order": "none", "formation_energy_with_spin_orbit_eV_per_atom": -1.194, "band_gap_with_spin_orbit_eV": 1.73, "least_direct_gap_with_spin_orbit_eV": 1.73, "dimensions_of_bonding": 3, "is_polar": false, "nearest_neighbours_Å": {"Sn–Cl": 2.81, "Pb–Cl": 2.86, "Tl–Cl": 3.1}, "neighbours": {"Tl": "8 Cl at 3.10 to 3.66 Å [1 more Cl at 4.17 Å]", "Pb": "6 Cl (2 at 2.86, 2 at 2.87 and 2 at 2.88 Å) [PbCl₆ octahedron, angles 85 to 95°]", "Sn": "6 Cl (2 at 2.81 and 4 at 2.82 Å) [SnCl₆ octahedron, angles 85 to 95°]", "Cl1": "1 Sn at 2.81 Å, 1 Pb at 2.86 Å and 2 Tl at 3.10 and 3.22 Å", "Cl2": "1 Sn at 2.82 Å, 1 Pb at 2.87 Å and 3 Tl (1 at 3.16, 1 at 3.45 and 1 at 3.66 Å)", "Cl3": "1 Sn at 2.82 Å, 1 Pb at 2.88 Å and 3 Tl (1 at 3.17, 1 at 3.44 and 1 at 3.65 Å)"}, "lowest_mixture_of_other_formulas": [{"formula": "TlPb2Cl5", "space_group": "P2_1/c", "share_of_atoms": 0.4, "formation_energy_eV_per_atom": -1.416, "structure_is_from": "the Materials Project"}, {"formula": "Tl3SnCl5", "space_group": "P4_1", "share_of_atoms": 0.36, "formation_energy_eV_per_atom": -1.229, "structure_is_by_analogy": true}, {"formula": "TlSn2Cl5", "space_group": "I4/mcm", "share_of_atoms": 0.24, "formation_energy_eV_per_atom": -1.239, "structure_is_by_analogy": true}], "energy_above_that_mixture_meV_per_atom": 42}, "notes_on_the_results": {"notes": ["Through its 8 Cl, Tl shares faces with 1 Pb and 1 Sn, edges with 4 Tl, 2 Pb and 2 Sn, and corners with 6 Tl, 1 Pb and 1 Sn. Through its 6 Cl, Pb shares faces with 2 Tl, edges with 4 Tl, and corners with 2 Tl and 6 Sn. Through its 6 Cl, Sn shares faces with 2 Tl, edges with 4 Tl, and corners with 2 Tl and 6 Pb.", "No moments survive from a start with parallel spins.", "The band gap is direct, at Γ."], "on_the_method": {"known_error": "On compounds with a large volume per atom in our tests, it missed measured formation enthalpies by 0.06 eV per atom and volumes by 1.7% on average. Its competing phases and elements may have used any of our builds. Put on one zero, their energies agreed within 0.13 meV per atom in nine of ten, but about one magnetic run in fifty ended in another state."}}, "run_times": {"relaxation_and_ground_state": ["The learned potential PET-MAD, first guess at the structure, which DFT may not use (20 atoms): 13 s on 4 vCPUs (Intel Xeon).", "r²SCAN+rVV10 single point (20 atoms, 24 k-points, spin-polarised): 5 s on 16 vCPUs (AMD EPYC).", "r²SCAN+rVV10 single point (20 atoms, 12 k-points): 15 s on 4 vCPUs (Intel Xeon).", "r²SCAN+rVV10 relaxation, 2 runs (20 atoms): 18 s (72 k-points, 2 steps) and 22 s (24 k-points, 7 steps) on 16 vCPUs (Intel Xeon).", "r²SCAN+rVV10 single point with band energies, 2 runs (20 atoms, 24 k-points): 4 s (bands at 15 k-points) and 34 s (bands at 68 k-points) on 16 vCPUs.", "r²SCAN+rVV10+SOC single point with band energies, 2 runs (20 atoms, 12 k-points): 10 s (bands at 12 k-points) and 11 s (with a search for the band edges over many further k-points) on 16 vCPUs (AMD EPYC).", "Together these used 30 vCPU-minutes."]}}